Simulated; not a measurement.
{"formula": "Fr2YAgCl6", "space_group": "Fm-3m", "property": "refractive index and optical absorption", "method": {"name": "r²SCAN+rVV10 by independent particles, moved to HSE06's gap, without excitons, local fields, phonons or spin–orbit coupling", "program": "dft", "known_error": "In our tests on 54 crystals with direct gaps over 1.2 eV, it missed the refractive index measured below the gap by 3% on average, while Abbe numbers were about a quarter too high, and absorption near the edge was often only half the measured."}, "notes": ["The onsets rest on HSE06's gap, which is too narrow in such halides, and leave out excitons, which lower a real edge and so take back part of that error. In our tests on five, that gap lay from 1.5 eV under the measured edge of absorption to 0.3 above it.", "The remaining notes are on the crystal's structure and ground state.", "Nearly all the compounds of Fr from which the hull is built are copies of like elements' compounds, so a missing competing phase is likelier than usual.", "r²SCAN+rVV10 puts Cu's and Ag's filled d levels too high, so such a compound's gap is typically 1 to 2 eV too narrow, and can close."], "values": {"refractive_index_at_long_wavelengths": 1.76, "electronic_permittivity": 3.11, "refractive_index_at_589_nm": 1.79, "abbe_number": 43, "onset_of_direct_absorption_at_1_per_μm_eV": 5.76, "onset_above_band_gap_eV": 0.45, "onset_of_direct_absorption_at_10_per_μm_eV": 5.85, "direct_absorption_at_589_nm_per_μm": 0, "efficiency_of_an_ideal_solar_cell_0.5_μm_thick_by_direct_absorption_percent": 0.0}, "structure": {"cell": {"a": 10.674}, "sites": [["Fr", "8c", 0.25, 0.25, 0.25], ["Ag", "4a", 0, 0, 0], ["Y", "4b", 0.5, 0.5, 0.5], ["Cl", "24e", 0.2542, 0, 0]], "relaxed_in": "r²SCAN+rVV10", "starting_structure": "a guess, made by putting other elements into another crystal's structure, with its cell estimated from like compounds, by learned potentials and a fit to DFT's volumes"}, "ground_state": {"method": "r²SCAN+rVV10", "program": "dft", "energy_above_hull_meV_per_atom": 0, "magnetic_order": "none"}, "notes_on_the_results": {"notes": ["Every transition is moved up by 1.14 eV, which makes the least direct gap 5.76 eV, as in HSE06. The band gap in HSE06 is 5.30 eV, and without phonons nothing is absorbed between the two.", "The transition across r²SCAN+rVV10's least direct gap, at L, is weak: its Kane energy 2|p|²/m is 0.51 eV, as a mean over polarisations. That is summed over the 2 transitions within about 0.03 eV of the lowest. The first transition at that point whose mean Kane energy is 1 eV or more lies 1.16 eV higher. But absorption is strong just above that gap, so the transition across the least direct gap doesn't describe the edge.", "Up to 13 eV, the mean ε₂, smoothed by 0.1 eV, has peaks of 0.84 at 6.0 eV, 2.0 at 7.0 eV, 5.0 at 7.5 eV and 4.0 at 11.2 eV."]}, "run_times": {"this_property": ["HSE06 single point with band energies (10 atoms, 16 k-points, bands at 2 k-points): 17 s on 16 vCPUs (Intel Xeon).", "r²SCAN+rVV10 single point with independent-particle optics, 2 runs (10 atoms, 4×4×4 k-mesh): 24 s (1 k-point for the optics, 35 empty bands) and 2.5 min (59 empty bands, k·p interpolation between the k-points) on 4 vCPUs (Intel Xeon).", "Together these used 16 vCPU-minutes."]}}